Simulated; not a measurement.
{"series": "β-Hydride elimination from X in BeX2, in the gas", "what_changes": "the ligand X", "about": "These values are gathered from the members' own records, and the series may have further members that aren't given here. A pair of members is compared in the methods that have both. The methods disagree on it if two put it in opposite orders, each by more than any stated margin, and it's otherwise too close to tell if one is within that margin. Signs are counted likewise. A percentage is null where the mean size is within the margin. Agreement between methods doesn't show that they're right.", "quantities": [{"quantity": "the reaction's enthalpy at 298 K, in kJ/mol", "methods_and_checks": ["Single points, in Gaussian bases, on PBE0-D3(BJ) structures, with shared vibrational and spin–orbit terms. CCSD(T) is in a triple-zeta basis, with MP2's correction to quadruple zeta. A member may never have been made. The check that follows covers only the members that are marked as within it. On 16 measured enthalpies of reductive elimination (of H2, CH4, SiH4 or a halogen, mostly from groups 13 and 14), ωB97M-V is off by a mean of 11 kJ/mol (3.7%), and passes the marks that were set beforehand."], "members": [{"member": "BeEt2 (X = Et)", "ωB97M-V": 124.2, "PBE0-D3(BJ)": 140.2, "r²SCAN-D4": 131.4, "ωB97M(2)": 123.9, "CCSD(T)": 120.0}, {"member": "Be(NMe2)2 (X = NMe2, dimethylamido)", "ωB97M-V": 183.4, "PBE0-D3(BJ)": 196.6, "r²SCAN-D4": 189.6, "ωB97M(2)": 183.6, "CCSD(T)": 183.9}, {"member": "Be(NEtMe)2 (X = NEtMe, ethylmethylamido)", "ωB97M-V": 169.7, "PBE0-D3(BJ)": 180.4, "r²SCAN-D4": 173.0, "ωB97M(2)": 169.5, "CCSD(T)": 171.1}, {"member": "Be(NEt2)2 (X = NEt2, diethylamido)", "ωB97M-V": 169.0, "PBE0-D3(BJ)": 179.5, "r²SCAN-D4": 171.4, "ωB97M(2)": 168.0, "CCSD(T)": 170.0}, {"member": "Be(OMe)2 (X = OMe, methoxo)", "ωB97M-V": 216.2, "PBE0-D3(BJ)": 227.7, "r²SCAN-D4": 225.8, "ωB97M(2)": 212.4, "CCSD(T)": 219.2}, {"member": "Be(OEt)2 (X = OEt, ethoxo)", "ωB97M-V": 194.7, "PBE0-D3(BJ)": 203.9, "r²SCAN-D4": 201.0, "ωB97M(2)": 192.3, "CCSD(T)": 200.6}, {"member": "Be(OiPr)2 (X = OiPr, isopropoxo)", "ωB97M-V": 181.9, "PBE0-D3(BJ)": 188.9, "r²SCAN-D4": 185.9, "ωB97M(2)": 180.7, "CCSD(T)": 189.9}], "agreement": {"margin": 4.0, "all methods": {"on_each_member's_sign": {"agree": 7, "disagree": 0}, "on_each_pair's_order": {"agree": 19, "disagree": 1, "too_close_to_tell": 1}}, "PBE0-D3(BJ) against ωB97M-V": {"on_each_member's_sign": {"agree": 7, "disagree": 0}, "on_each_pair's_order": {"agree": 19, "disagree": 0, "too_close_to_tell": 2}, "mean_difference": 11.2, "mean_absolute_difference_as_percent_of_the_mean_size": 6.3, "mean_absolute_difference_in_changes_between_members_as_percent_of_their_mean_size": 10.6}, "r²SCAN-D4 against ωB97M-V": {"on_each_member's_sign": {"agree": 7, "disagree": 0}, "on_each_pair's_order": {"agree": 19, "disagree": 0, "too_close_to_tell": 2}, "mean_difference": 5.57, "mean_absolute_difference_as_percent_of_the_mean_size": 3.1, "mean_absolute_difference_in_changes_between_members_as_percent_of_their_mean_size": 9.3}, "ωB97M(2) against ωB97M-V": {"on_each_member's_sign": {"agree": 7, "disagree": 0}, "on_each_pair's_order": {"agree": 19, "disagree": 0, "too_close_to_tell": 2}, "mean_difference": -1.24, "mean_absolute_difference_as_percent_of_the_mean_size": 0.7, "mean_absolute_difference_in_changes_between_members_as_percent_of_their_mean_size": 5.1}, "CCSD(T) against ωB97M-V": {"on_each_member's_sign": {"agree": 7, "disagree": 0}, "on_each_pair's_order": {"agree": 19, "disagree": 0, "too_close_to_tell": 2}, "mean_difference": 2.23, "mean_absolute_difference_as_percent_of_the_mean_size": 1.9, "mean_absolute_difference_in_changes_between_members_as_percent_of_their_mean_size": 14.5}}}, {"quantity": "the saddle point's enthalpy over the separate reactants at 298 K, in kJ/mol", "methods_and_checks": ["Single points, in Gaussian bases, on PBE0-D3(BJ) structures, with shared vibrational and spin–orbit terms. CCSD(T) is in a triple-zeta basis, with MP2's correction to quadruple zeta. A member may never have been made. The check that follows covers only the members that are marked as within it. A check on 9 measured activation energies (of β-hydride elimination from alkyls of B, Al and Ga, and of the decay of SiH4, Si2H6 and GeH4) missed its marks, as only 5 gave a saddle in PBE0. With ωB97M-V added for such saddles, 9 of the same cases give one, and ωB97M-V is off by a mean of 10 kJ/mol (6.3%), and most on Si2H6, whose saddle lies under its products. Its changes between like molecules are 83% off, and too few are clear for a verdict."], "members": [{"member": "BeEt2 (X = Et)", "ωB97M-V": 134.0, "PBE0-D3(BJ)": 123.9, "r²SCAN-D4": 113.4, "ωB97M(2)": 139.7, "CCSD(T)": 136.5}, {"member": "Be(NMe2)2 (X = NMe2, dimethylamido)", "note": "In enthalpy the saddle lies below the separate products, so parting those takes more than this barrier.", "ωB97M-V": 168.1, "PBE0-D3(BJ)": 166.7, "r²SCAN-D4": 155.7, "ωB97M(2)": 170.9, "CCSD(T)": 169.8}, {"member": "Be(NEtMe)2 (X = NEtMe, ethylmethylamido)", "note": "In enthalpy the saddle lies below the separate products, so parting those takes more than this barrier.", "ωB97M-V": 156.4, "PBE0-D3(BJ)": 155.5, "r²SCAN-D4": 143.8, "ωB97M(2)": 158.9, "CCSD(T)": 159.1}, {"member": "Be(NEt2)2 (X = NEt2, diethylamido)", "note": "In enthalpy the saddle lies below the separate products, so parting those takes more than this barrier.", "ωB97M-V": 159.8, "PBE0-D3(BJ)": 159.2, "r²SCAN-D4": 147.8, "ωB97M(2)": 160.9, "CCSD(T)": 160.9}, {"member": "Be(OMe)2 (X = OMe, methoxo)", "ωB97M-V": 218.3, "PBE0-D3(BJ)": 222.4, "r²SCAN-D4": 215.2, "ωB97M(2)": 217.3, "CCSD(T)": 223.5}, {"member": "Be(OEt)2 (X = OEt, ethoxo)", "note": "In enthalpy the saddle lies below the separate products, so parting those takes more than this barrier.", "ωB97M-V": 181.7, "PBE0-D3(BJ)": 183.6, "r²SCAN-D4": 175.1, "ωB97M(2)": 182.4, "CCSD(T)": 190.0}, {"member": "Be(OiPr)2 (X = OiPr, isopropoxo)", "note": "In enthalpy the saddle lies below the separate products, so parting those takes more than this barrier.", "ωB97M-V": 158.0, "PBE0-D3(BJ)": 159.2, "r²SCAN-D4": 149.7, "ωB97M(2)": 160.2, "CCSD(T)": 168.6}], "agreement": {"margin": 4.0, "all methods": {"on_each_member's_sign": {"agree": 7, "disagree": 0}, "on_each_pair's_order": {"agree": 17, "disagree": 0, "too_close_to_tell": 4}}, "PBE0-D3(BJ) against ωB97M-V": {"on_each_member's_sign": {"agree": 7, "disagree": 0}, "on_each_pair's_order": {"agree": 18, "disagree": 0, "too_close_to_tell": 3}, "mean_difference": -0.829, "mean_absolute_difference_as_percent_of_the_mean_size": 1.7, "mean_absolute_difference_in_changes_between_members_as_percent_of_their_mean_size": 16.4}, "r²SCAN-D4 against ωB97M-V": {"on_each_member's_sign": {"agree": 7, "disagree": 0}, "on_each_pair's_order": {"agree": 18, "disagree": 0, "too_close_to_tell": 3}, "mean_difference": -10.8, "mean_absolute_difference_as_percent_of_the_mean_size": 6.4, "mean_absolute_difference_in_changes_between_members_as_percent_of_their_mean_size": 21.9}, "ωB97M(2) against ωB97M-V": {"on_each_member's_sign": {"agree": 7, "disagree": 0}, "on_each_pair's_order": {"agree": 18, "disagree": 0, "too_close_to_tell": 3}, "mean_difference": 2.0, "mean_absolute_difference_as_percent_of_the_mean_size": 1.4, "mean_absolute_difference_in_changes_between_members_as_percent_of_their_mean_size": 8.2}, "CCSD(T) against ωB97M-V": {"on_each_member's_sign": {"agree": 7, "disagree": 0}, "on_each_pair's_order": {"agree": 17, "disagree": 0, "too_close_to_tell": 4}, "mean_difference": 4.59, "mean_absolute_difference_as_percent_of_the_mean_size": 2.7, "mean_absolute_difference_in_changes_between_members_as_percent_of_their_mean_size": 14.2}}}]}